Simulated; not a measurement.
{"formula": "Ga2O3", "crystal": "β-Ga2O3", "space_group": "C2/m", "property": "how much a point defect lowers the lattice thermal conductivity", "of": {"defect": "Fe on Ga's site", "site": "4i (0.3412, 0, 0.1853)", "charge": 2, "unpaired_electrons": 3, "guest's_distance_from_that_site_in_r²SCAN_Å": 0.02, "masses_amu": {"Fe": 55.8, "Ga": 69.7}, "1e20_per_cm3_as_percent_of_the_atoms": 0.11}, "series": ["Defects on Ga's site in β-Ga2O3, at a charge of +2, as scatterers of heat", "Fe on Ga's site in β-Ga2O3, at each charge, as a scatterer of heat", "Fe on Ga's site in different crystals, at a charge of +2, as a scatterer of heat"], "method": {"programs": "VASP 6.6.1 for the forces, phono3py 4.13 for three-phonon scattering and the Boltzmann equation, FourPhonon 1.3 for four-phonon scattering, and our own scripts for the sum over the three lowest branches, isotope scattering (by Tamura's formula), relaxations, force constants and T-matrix", "steps": ["The defect's spin and starting structure were taken from a separate search of ours in VASP, among several structures. By that search's energies in r²SCAN, set against HSE06's band edges, this is its stable charge for Fermi levels from 0 to 0.82 eV above the valence-band top, in a gap of 4.2 eV.", "It was relaxed in r²SCAN in supercells of 90 and 160 sites, and from r²SCAN's structure in HSE06 and in PBEsol in 90, each at that method's own lattice constants, in a uniform background charge, with its spin held. Its distances and stretching constants are given for the large supercell in r²SCAN, and for the small one in the other two. ", "In each of those, force constants were calculated for the guest and its first neighbours, and for any far-moved or spin-bearing atoms and their neighbours, by moves of ±0.02 Å, with symmetry used for equivalent atoms. In r²SCAN's small supercell that was done for the nearest 16 atoms, out to about the second neighbours, and every method takes the outer ones' part from there. HSE06 and PBEsol take the change from the small supercell to the large one from r²SCAN. Further out, to about 9 Å, the change in the force constants comes from the defect's strain and the pure crystal's third-order constants.", "Each phonon's rate of scattering is the T-matrix's, which holds to all orders for one defect in an endless crystal (after Mingo and others, 2010). It's averaged over the defect's orientations, multiplied by the concentration, and added to the phonon's other rates. A rate that is given for a frequency is a weighted mean over the phonons within about 12% of it, each scaled to it as the fourth power (or within about 20% and as the square, for the pure crystal's). So near a sharp resonance it can be far from the rate at that very frequency. Mass and bonds interfere, so their separate parts don't add up to the whole. A resonance here is a frequency at which one scattering channel's phase shift rises through an odd multiple of π/2, where that channel scatters as strongly as it can. It may be sharp or very broad, and is counted only if the shift goes on by at least 0.1π before it falls back. The shifts are found with the crystal's spectrum smoothed over about 0.2% of its highest frequency, so a resonance that needs a sharper feature of that spectrum, such as a flat band's edge, isn't counted. In 200 tests on coarser grids of frequencies and wavevectors, 96% gave the same result within 3%. In the others the lowest resonance moved by up to 60%, or was found on only one grid.", "The pure crystal was relaxed in each method, at 0 K and with no thermal expansion. HSE06's was relaxed in r²SCAN with the hybrid's change in the forces and stress added, as found in a supercell of 90 atoms.", "Its harmonic force constants come from moving each atom by ±0.02 Å, in r²SCAN in a supercell of 160 atoms. HSE06's and PBEsol's are those, plus the method's own difference from r²SCAN in 90 atoms. Each supercell has one k-point, away from Γ, and a cutoff of 420 eV. The dipoles' long-range part has VASP's Born charges in PBEsol, and the electronic permittivity in r²SCAN from our DFT code. It's multiplied by 1.05 in HSE06 and 0.91 in PBEsol, as fitted to their distant force constants.", "Its third- and fourth-order constants were fitted to the forces in small, randomly shaken supercells, in r²SCAN and in PBEsol. HSE06 has no fit of its own. It takes r²SCAN's, with the third order multiplied by 0.99, the ratio of the two methods' cubic forces in one shaken supercell.", "The conductivity is the lattice's alone, with three-phonon, four-phonon and natural isotope scattering, and is a mean over directions unless one is named. Relaxation times were summed over a mesh of 2,990 wavevectors, except in the three lowest branches, which our own script summed over 6,000 distinct ones that crowd towards Γ. There the three- and four-phonon rates are interpolated, with the three-phonon ones near Γ calculated on meshes two and four times as fine. For longer waves than were calculated, both are taken to fall as the square of the frequency. What the full solution of the Boltzmann equation adds to the relaxation times' result was taken from a mesh of 126 wavevectors, and the tunnelling between branches was added."], "known_error": "This method missed our pass mark against measurements at 300 K. For 11 impurities that give few free carriers, r²SCAN's added thermal resistivity is typically off by a factor of 1.6, either way, where the mark was 1.5. The worst three are off by 2.5 to 3, and the conductivity itself typically by 22%. Of 21 pairs of their samples that differ clearly, 15 are in the right order. A twelfth impurity gave no result. No oxide is in that check. It's much worse for dopants that give free carriers. For five in Si, 3C-SiC and GaN, the measured added resistivity is typically four times r²SCAN's, and can be far more, probably because the carriers' own scattering is left out. So these values aren't those of a crystal with that many free carriers. The change in the force constants is cut off beyond the nearest atoms, in every method alike. Against r²SCAN's own forces for a frozen sound wave, on ten dopants, that put the bonds' part of the scattering off by about 10% in the middle of the acoustic band, and by a typical factor of 1.5 (2.7 at worst) at the lowest frequencies tested, either way. Against published calculations of 12 defects, r²SCAN's added resistivity is within 40% for nine. For three shallow dopants it's about two to four times smaller than theirs, which we haven't explained."}, "results": {"r²SCAN": {"mean_conductivity_at_300_K_without_free_carriers_W_per_m_K": {"pure": 19.0, "1e17 per cm³": 19.0, "1e18 per cm³": 19.0, "1e19 per cm³": 18.7, "1e20 per cm³": 16.7, "1e21 per cm³": 10.4}, "defects_per_cm3_that_lower_it_by": {"a tenth": 7.9e+19, "half": "over 1e21"}, "with_1e20_defects_per_cm3": {"fall_at_300_K_percent": 12, "added_thermal_resistivity_at_300_K_m_K_per_kW": 7.2, "conductivity_at_300_K_with_part_of_the_scattering_W_per_m_K": {"the change of mass alone": 18.9, "the change of the bonds alone": 16.8}, "other_conductivities_W_per_m_K": {"along a, at 300 K": {"pure": 14.1, "with_defects": 12.7}, "along b, at 300 K": {"pure": 24.5, "with_defects": 21.1}, "across a and b, at 300 K": {"pure": 18.6, "with_defects": 16.5}, "at 200 K": {"pure": 32.5, "with_defects": 26.3}, "at 400 K": {"pure": 13.6, "with_defects": 12.4}, "at 600 K": {"pure": 8.71, "with_defects": 8.24}, "with boundaries that limit free paths to 20 nm, at 300 K": {"pure": 6.17, "with_defects": 5.51}, "with boundaries that limit free paths to 100 nm, at 300 K": {"pure": 10.2, "with_defects": 8.8}, "with boundaries that limit free paths to 1000 nm, at 300 K": {"pure": 15.0, "with_defects": 12.9}}, "below_which_half_of_the_heat_is_carried_by_relaxation_times_at_300_K": {"frequency_THz": {"pure": 2.3}, "free_path_nm": {"pure": 79}}, "mean_scattering_rates_of_phonons_at_300_K_per_ns": {"1 THz": {"by_the_defects": 0.51, "by_their_mass_alone": 0.0031, "by_their_bonds_alone": 0.51, "in_the_pure_crystal": 16}, "1.5 THz": {"by_the_defects": 2.5, "by_their_mass_alone": 0.017, "by_their_bonds_alone": 2.5, "in_the_pure_crystal": 36}, "2 THz": {"by_the_defects": 8.6, "by_their_mass_alone": 0.061, "by_their_bonds_alone": 8.8, "in_the_pure_crystal": 63}, "3 THz": {"by_the_defects": 35, "by_their_mass_alone": 0.3, "by_their_bonds_alone": 38, "in_the_pure_crystal": 130}, "4 THz": {"by_the_defects": 62, "by_their_mass_alone": 2.4, "by_their_bonds_alone": 62, "in_the_pure_crystal": 210}, "6 THz": {"by_the_defects": 75, "by_their_mass_alone": 4.6, "by_their_bonds_alone": 72, "in_the_pure_crystal": 320}}}, "lowest_resonance": {"frequency_THz": 5.8}, "the_guest's_neighbours": [{"to": "2 O", "distance_Å": 1.82, "stretching_constant_eV_per_Å2": 9.4}, {"to": "1 O", "distance_Å": 1.85, "stretching_constant_eV_per_Å2": 7.6}, {"to": "1 O", "distance_Å": 1.92, "stretching_constant_eV_per_Å2": 4.9}, {"to": "2 O", "distance_Å": 1.96, "stretching_constant_eV_per_Å2": 2.7}], "Ga's_neighbours_in_the_pure_crystal": [{"to": "3 O", "distance_Å": 1.95, "stretching_constant_eV_per_Å2": 6.1}, {"to": "1 O", "distance_Å": 2.01, "stretching_constant_eV_per_Å2": 3.3}, {"to": "2 O", "distance_Å": 2.08, "stretching_constant_eV_per_Å2": 1.2}], "principal_stiffnesses_against_moving_that_atom_alone_eV_per_Å2": {"Fe": [25.6, 28.8, 31.0], "Ga in the pure crystal": [13.7, 18.4, 19.8]}}, "HSE06": {"mean_conductivity_at_300_K_without_free_carriers_W_per_m_K": {"pure": 16.4, "1e17 per cm³": 16.4, "1e18 per cm³": 16.4, "1e19 per cm³": 16.2, "1e20 per cm³": 14.7, "1e21 per cm³": 9.35}, "defects_per_cm3_that_lower_it_by": {"a tenth": 9.1e+19, "half": "over 1e21"}, "with_1e20_defects_per_cm3": {"fall_at_300_K_percent": 11, "added_thermal_resistivity_at_300_K_m_K_per_kW": 7.4, "conductivity_at_300_K_with_part_of_the_scattering_W_per_m_K": {"the change of mass alone": 16.4, "the change of the bonds alone": 14.7}, "other_conductivities_W_per_m_K": {"along a, at 300 K": {"pure": 12.1, "with_defects": 11.1}, "along b, at 300 K": {"pure": 20.9, "with_defects": 18.3}, "across a and b, at 300 K": {"pure": 16.3, "with_defects": 14.6}, "at 200 K": {"pure": 27.7, "with_defects": 22.9}, "at 400 K": {"pure": 11.8, "with_defects": 10.9}, "at 600 K": {"pure": 7.61, "with_defects": 7.25}, "with boundaries that limit free paths to 20 nm, at 300 K": {"pure": 5.65, "with_defects": 5.09}, "with boundaries that limit free paths to 100 nm, at 300 K": {"pure": 9.04, "with_defects": 7.92}, "with boundaries that limit free paths to 1000 nm, at 300 K": {"pure": 13.1, "with_defects": 11.4}}, "below_which_half_of_the_heat_is_carried_by_relaxation_times_at_300_K": {"frequency_THz": {"pure": 2.2}, "free_path_nm": {"pure": 74}}, "mean_scattering_rates_of_phonons_at_300_K_per_ns": {"1 THz": {"by_the_defects": 0.55, "by_their_mass_alone": 0.0031, "by_their_bonds_alone": 0.55, "in_the_pure_crystal": 21}, "1.5 THz": {"by_the_defects": 2.7, "by_their_mass_alone": 0.016, "by_their_bonds_alone": 2.7, "in_the_pure_crystal": 47}, "2 THz": {"by_the_defects": 10, "by_their_mass_alone": 0.062, "by_their_bonds_alone": 10, "in_the_pure_crystal": 82}, "3 THz": {"by_the_defects": 37, "by_their_mass_alone": 0.32, "by_their_bonds_alone": 39, "in_the_pure_crystal": 160}, "4 THz": {"by_the_defects": 64, "by_their_mass_alone": 2.8, "by_their_bonds_alone": 63, "in_the_pure_crystal": 280}, "6 THz": {"by_the_defects": 80, "by_their_mass_alone": 5.0, "by_their_bonds_alone": 76, "in_the_pure_crystal": 380}}}, "lowest_resonance": {"frequency_THz": 5.7}, "the_guest's_neighbours": [{"to": "2 O", "distance_Å": 1.82, "stretching_constant_eV_per_Å2": 8.2}, {"to": "1 O", "distance_Å": 1.85, "stretching_constant_eV_per_Å2": 7.7}, {"to": "1 O", "distance_Å": 1.91, "stretching_constant_eV_per_Å2": 5.0}, {"to": "2 O", "distance_Å": 1.96, "stretching_constant_eV_per_Å2": 3.2}], "Ga's_neighbours_in_the_pure_crystal": [{"to": "2 O", "distance_Å": 1.94, "stretching_constant_eV_per_Å2": 5.8}, {"to": "1 O", "distance_Å": 1.94, "stretching_constant_eV_per_Å2": 5.4}, {"to": "1 O", "distance_Å": 2.01, "stretching_constant_eV_per_Å2": 3.1}, {"to": "2 O", "distance_Å": 2.08, "stretching_constant_eV_per_Å2": 0.8}], "principal_stiffnesses_against_moving_that_atom_alone_eV_per_Å2": {"Fe": [24.6, 28.7, 30.0], "Ga in the pure crystal": [13.3, 17.4, 19.4]}}, "PBEsol": {"mean_conductivity_at_300_K_without_free_carriers_W_per_m_K": {"pure": 17.2, "1e17 per cm³": 17.2, "1e18 per cm³": 17.2, "1e19 per cm³": 16.9, "1e20 per cm³": 15.1, "1e21 per cm³": 9.23}, "defects_per_cm3_that_lower_it_by": {"a tenth": 7.7e+19, "half": "over 1e21"}, "with_1e20_defects_per_cm3": {"fall_at_300_K_percent": 12, "added_thermal_resistivity_at_300_K_m_K_per_kW": 8.2, "conductivity_at_300_K_with_part_of_the_scattering_W_per_m_K": {"the change of mass alone": 17.1, "the change of the bonds alone": 15.1}, "other_conductivities_W_per_m_K": {"along a, at 300 K": {"pure": 12.5, "with_defects": 11.2}, "along b, at 300 K": {"pure": 22.4, "with_defects": 19.3}, "across a and b, at 300 K": {"pure": 16.8, "with_defects": 14.8}, "at 200 K": {"pure": 29.1, "with_defects": 23.4}, "at 400 K": {"pure": 12.3, "with_defects": 11.2}, "at 600 K": {"pure": 7.93, "with_defects": 7.49}, "with boundaries that limit free paths to 20 nm, at 300 K": {"pure": 5.83, "with_defects": 5.2}, "with boundaries that limit free paths to 100 nm, at 300 K": {"pure": 9.48, "with_defects": 8.17}, "with boundaries that limit free paths to 1000 nm, at 300 K": {"pure": 13.8, "with_defects": 11.8}}, "below_which_half_of_the_heat_is_carried_by_relaxation_times_at_300_K": {"frequency_THz": {"pure": 2.2}, "free_path_nm": {"pure": 72}}, "mean_scattering_rates_of_phonons_at_300_K_per_ns": {"1 THz": {"by_the_defects": 0.66, "by_their_mass_alone": 0.0036, "by_their_bonds_alone": 0.66, "in_the_pure_crystal": 18}, "1.5 THz": {"by_the_defects": 3.3, "by_their_mass_alone": 0.019, "by_their_bonds_alone": 3.3, "in_the_pure_crystal": 40}, "2 THz": {"by_the_defects": 12, "by_their_mass_alone": 0.075, "by_their_bonds_alone": 12, "in_the_pure_crystal": 70}, "3 THz": {"by_the_defects": 44, "by_their_mass_alone": 0.33, "by_their_bonds_alone": 46, "in_the_pure_crystal": 140}, "4 THz": {"by_the_defects": 63, "by_their_mass_alone": 2.7, "by_their_bonds_alone": 62, "in_the_pure_crystal": 230}, "6 THz": {"by_the_defects": 79, "by_their_mass_alone": 3.5, "by_their_bonds_alone": 75, "in_the_pure_crystal": 350}}}, "lowest_resonance": {"frequency_THz": 5.5}, "the_guest's_neighbours": [{"to": "2 O", "distance_Å": 1.82, "stretching_constant_eV_per_Å2": 9.3}, {"to": "1 O", "distance_Å": 1.85, "stretching_constant_eV_per_Å2": 7.5}, {"to": "1 O", "distance_Å": 1.91, "stretching_constant_eV_per_Å2": 5.0}, {"to": "2 O", "distance_Å": 1.95, "stretching_constant_eV_per_Å2": 2.7}], "Ga's_neighbours_in_the_pure_crystal": [{"to": "3 O", "distance_Å": 1.95, "stretching_constant_eV_per_Å2": 5.7}, {"to": "1 O", "distance_Å": 2.02, "stretching_constant_eV_per_Å2": 3.2}, {"to": "2 O", "distance_Å": 2.08, "stretching_constant_eV_per_Å2": 1.2}], "principal_stiffnesses_against_moving_that_atom_alone_eV_per_Å2": {"Fe": [25.5, 27.9, 30.7], "Ga in the pure crystal": [12.6, 16.7, 18.4]}}}, "agreement": "At 300 K, 1e20 of these defects per cm³ lower the mean conductivity by 12% in r²SCAN, 11% in HSE06 and 12% in PBEsol. So the methods agree closely on the added resistivity, whose largest value is 1.14 times the smallest. Beside that of the Ga that it replaces, the guest's mean stiffness is 65% higher in r²SCAN, 66% higher in HSE06 and 76% higher in PBEsol. In every method the change of the bonds alone scatters more than that of mass. The lowest resonance is at 5.8 THz in r²SCAN, 5.7 THz in HSE06 and 5.5 THz in PBEsol.", "structure": {"host": {"cell_in_Å": {"r²SCAN": {"a": 12.276, "b": 3.047, "c": 5.822, "β": 103.8}, "HSE06": {"a": 12.285, "b": 3.042, "c": 5.807, "β": 103.736}, "PBEsol": {"a": 12.273, "b": 3.049, "c": 5.811, "β": 103.733}}, "sites_in_r²SCAN": [["Ga", "4i", 0.0907, 0.0, 0.295], ["Ga", "4i", 0.3412, 0.0, 0.1853], ["O", "4i", 0.1647, 0.0, 0.6094], ["O", "4i", 0.1733, 0.0, 0.0629], ["O", "4i", 0.4963, 0.0, 0.7561]], "starting_structure": "a measured one from the Crystallography Open Database"}, "the_guest's_place_in_r²SCAN_as_fractions_of_the_cell": [0.342, 0.0, 0.181], "nearby_atoms_in_r²SCAN_in_Å_from_the_guest_with_x_along_a_and_y_in_the_plane_of_a_and_b": [["Fe", 0.0, 0.0, 0.0], ["O", -0.31, -1.39, 1.14], ["O", -0.31, 1.39, 1.14], ["O", 1.82, 0.0, 0.33], ["O", -1.82, 0.0, -0.59], ["O", 0.17, -1.43, -1.34], ["O", 0.17, 1.43, -1.34], ["Ga", 0.0, 3.09, -0.01], ["Ga", 0.0, -3.09, -0.01], ["Ga", -1.75, -1.54, -2.09], ["Ga", -1.75, 1.54, -2.09], ["Ga", -3.26, 0.0, 0.68], ["Ga", 2.91, -1.54, 0.64], ["Ga", 2.91, 1.54, 0.64], ["Ga", 0.11, -1.51, 3.01], ["Ga", 0.11, 1.51, 3.0]]}, "notes": {"on all the methods": ["These values are for this defect alone, spread at random, with no clusters or precipitates. The higher concentrations may be far more than the crystal can dissolve.", "A charged defect comes with free carriers or with other defects that balance its charge, and their own scattering is left out, as is any heat that carriers conduct. For a shallow dopant, the free carriers can scatter more than the dopant does.", "The charge's pull on the ions is included only within the supercell. In 16 tests in r²SCAN, carrying it on to 11 Å by Coulomb's law typically raised the added resistivity by about 10% (from −4 to +21%), so it's probably a little low here, unless other charges screen that pull. The rates at the lowest frequencies typically rose by half, and at most nearly threefold, while some others fell. In 56 more tests it moved the lowest resonance by over 10% in about a tenth, and at most by a factor of two.", "Scattering by the defect's spin, or by its hopping between equivalent distortions, is left out.", "Spin–orbit coupling is left out.", "In r²SCAN, the added resistivity at 1e20 per cm³ changes by 3.2% without the finest mesh of wavevectors, by relaxation times, and by 37% if the second neighbours' own force constants come from the strain alone. So the change in the bonds reaches far, and some of it probably lies beyond the atoms that were moved.", "One of the pure crystal's shear moduli can be found from its long waves in two ways, which elasticity requires to agree. As speeds of sound, they differ by 8% in r²SCAN, probably from errors in the supercell's most distant force constants. ", "The pure crystal's own force constants and scattering rates were calculated once beforehand, in 1,291 core-hours, which the runs below leave out.", "VASP prints its BRMIX warning once in a charged cell's first, rough run, since that starts from neutral atoms' density. That one is harmless."], "on PBEsol": ["Its highest filled level lies only 0.25 eV below the lowest empty one of that spin. The force constants are sensitive to that gap, and phonons may also scatter by exciting the electrons, which is left out."]}, "run_times": ["r²SCAN relaxation in VASP, 4 runs (90 to 160 atoms): 437 to 3,735 s each on 32 vCPUs (AMD EPYC, Intel Xeon).", "r²SCAN force constants in VASP, 10 runs (90 to 160 atoms): 2,823 to 8,274 s each on 32 vCPUs (AMD EPYC, Intel Xeon).", "the change in the force constants, and the supercell's stability, 4 runs: 1 to 2 s each on 4 vCPUs (AMD EPYC, Intel Xeon).", "the T-matrix, and the Boltzmann equation in phono3py, 3 runs: 119 to 162 s each on 16 vCPUs (Intel Xeon).", "the scattering's phase shifts, for any resonances, 3 runs: 71 to 75 s each on 16 vCPUs (AMD EPYC).", "HSE06 relaxation in VASP, 2 runs (90 atoms): 2,311 to 3,985 s each on 32 vCPUs (Intel Xeon).", "HSE06 single point, with the orbitals' phases, in VASP (90 atoms): 2,011 s on 32 vCPUs (Intel Xeon).", "HSE06 force constants in VASP, 5 runs (90 atoms): 5,898 to 9,670 s each on 32 vCPUs (AMD EPYC).", "PBEsol relaxation in VASP (90 atoms): 691 s on 16 vCPUs (AMD EPYC).", "PBEsol force constants in VASP, 2 runs (90 atoms): 2,150 to 3,020 s each on 16 vCPUs (AMD EPYC)."]}